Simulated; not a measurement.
{"formula": "ZnB9N", "space_group": "R-3m", "property": "band gap under pressure", "method": {"name": "r²SCAN, from cells of slightly less and more volume with the shape and atoms relaxed, at 0 K", "program": "dft", "known_error": "In our tests of r²SCAN on nine mostly stiff crystals without moments, the gap's dE/d ln V was on average 1.0 eV from the measured one and its dE/dP 7 meV per GPa, though a soft crystal's error per GPa can be many times that."}, "structure": {"cell": {"a": 5.459, "c": 19.951}, "sites": [["Zn", "6c", 0, 0, 0.1938], ["B", "18h", 0.1077, 0.8923, 0.536], ["B", "18h", 0.1085, 0.8915, 0.067], ["B", "18h", 0.1564, 0.8436, 0.6834], ["N", "6c", 0, 0, 0.2972]], "relaxed_in": "r²SCAN", "starting_structure": "a guess, made by putting other elements into another crystal's structure, and relaxing or resizing it with learned potentials"}, "values": {"gap_slope_with_pressure_meV_per_GPa": 6.8, "gap_slope_with_log_volume_eV": -1.48, "least_direct_gap_slope_with_log_volume_eV": -3.45, "hydrostatic_bulk_modulus_GPa": 217}, "ground_state": {"method": "r²SCAN", "program": "dft", "energy_above_hull_meV_per_atom": 1, "band_gap_eV": 0.76, "magnetic_order": "none"}, "notes_on_the_results": {"notes": ["With 2% less and more volume (steps of 0.02 in ln V), and the shape and atoms relaxed, the pressure changes by +4.49 and −4.17 GPa, which is a bulk modulus of 217 GPa. Each 1% of volume changes a by 0.30% and c by 0.40%.", "The r²SCAN gap changes by +32 meV when squeezed and by −27 meV when stretched, so dE/d ln V is −1.48 eV and dE/dP is 6.8 meV per GPa.", "The least direct gap changes by +72 meV when squeezed and by −66 meV when stretched, so its dE/d ln V is −3.45 eV and its dE/dP is 15.9 meV per GPa.", "The remaining notes are on the crystal's structure and ground state.", "At its size, the gap in r²SCAN is typically 20 to 40% too narrow, by our tests, and can be under half the real one."]}, "run_times": {"this_property": ["r²SCAN relaxation in a fixed cell, 5 runs (22 atoms, 245 k-points): from 6 s (2 steps) to 12 s (5 steps) on 16 vCPUs (AMD EPYC), summing to 44 s.", "r²SCAN single point with band energies, 3 runs (22 atoms, 108 k-points, bands at 22 k-points): 10 s each on 4 vCPUs (AMD EPYC), summing to 30 s.", "Together these used 14 vCPU-minutes."]}}